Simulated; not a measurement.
{"reaction": "Rh(C5Me5)(cod) + NH3 → Rh(NH2)(cod) + C5Me5H", "what": "Exchange of C5Me5 in (1,5-cyclooctadiene)(pentamethylcyclopentadienyl)rhodium with NH3, in the gas", "ligands": {"C5Me5": "pentamethylcyclopentadienyl", "cod": "1,5-cyclooctadiene", "NH2": "amido"}, "about": "Each species is calculated as one uncharged molecule in vacuum, in its lowest form found, whatever its form in a real solid, liquid or vapour. Molecules are chosen to fill series, and some have never been made.", "series": ["Exchange of X in Rh(cod)X with NH3, in the gas"], "method": {"program": "The DFT code, in Gaussian basis sets, with all electrons and scalar relativity (X2C).", "structures": "Shapes, conformers and spins were searched with the learned potential OrbMol-v2. The lowest few of each spin were then relaxed in PBE0-D3(BJ), which also gave the harmonic vibrations. That used x2c-TZVPPall on C and H, and the energies' basis on other atoms.", "energies": "Single points on those structures, each with a search for lower electronic states, in x2c-TZVPPall (quadruple zeta from K on) with added diffuse functions, and with no counterpoise correction. Open shells are unrestricted, and so is a singlet where that lowers it. Each species has the spin that is lowest in ωB97M-V, which is the main method. ωB97M(2) is a double hybrid. Its second-order term can fail badly for a partly filled d shell, above all in the first row.", "thermal_terms": "An ideal gas at 1 bar, of rigid rotors with PBE0-D3(BJ)'s unscaled harmonic vibrations. The entropy of modes under about 100 cm⁻¹ is damped by Grimme's formula. Only one conformer counts, so entropies and free energies of floppy molecules are rough. All the methods share these terms, and the spin–orbit shift.", "charges_and_bond_orders": "Intrinsic charges and spin populations come from the DFT code's own form of intrinsic atomic orbitals, and bond orders are Wiberg–Mayer indices in similar orbitals.", "spin_orbit_coupling": "Its shift is that of self-consistent two-component PBE0, in a triple-zeta basis with spin–orbit core potentials on heavy atoms. A light degenerate radical has its first-order lowering instead, and a free F, Cl or Br atom has its hydride's shift plus that lowering (an atom's from the DFT code's built-in PBE atom)."}, "check_against_measurements": "This reaction counts as unchecked, as the check had too few cases like it. On 30 measured exchange enthalpies (nearly all the mean, per ligand, of replacing all of a centre's halides, methyls or hydrides with HF or water), ωB97M-V is off by a mean of 5 kJ/mol (11%), and passes the marks that were set beforehand.", "check_of_the_search": "Of 139 random reactions that were searched again, with 2.5 times the effort and other random starts, 0 of 263 species and 2 of 32 saddles came out over 4 kJ/mol lower. The largest fall in a barrier was 41 kJ/mol (13%). The reaction enthalpies moved by a mean of 0.1 kJ/mol (0.04%). That leaves out 1 whose repeat hadn't ended.", "products_less_reactants": {"enthalpy_at_298_K_kJ_per_mol": {"ωB97M-V": 224.6, "PBE0-D3(BJ)": 217.6, "r²SCAN-D4": 208.7, "ωB97M(2)": 253.6}, "agreement": "The 4 values agree on its sign. They span 45 kJ/mol, or 20% of ωB97M-V's.", "its_parts_kJ_per_mol": {"ωB97M-V electronic energy": 227.9, "spin–orbit shift": -0.2, "PBE0-D3(BJ) zero-point energy": 0.6, "heating to 298 K": -3.7}, "PBE0-D3(BJ)_entropy_at_298_K_J_per_mol_K": 53, "ωB97M-V_Gibbs_energy_at_1_bar_kJ_per_mol": {"298 K": 209, "500 K": 197, "700 K": 185}, "D3(BJ)_dispersion's_part_of_PBE0's_value_kJ_per_mol": 29.7}, "barrier": {"path": "One step, in the reactant's spin, in which one molecule of the co-reactant binds to the centre, and passes a hydrogen to the leaving ligand's donor atom. No other mechanism was searched, and one may be faster. Any complex of the two reactants isn't calculated here. Where a Lewis acid meets a base such as NH3 or H2O, the barrier from their complex can be higher by 100 kJ/mol or more.", "search": "It's the lowest found in 24 tries with the learned potential OrbMol-v2, refined in PBE0-D3(BJ). It was followed downhill to both sides in PBE0-D3(BJ) too.", "check_against_measurements": "This kind of step is unchecked, as the check had no such case. A check on 9 measured activation energies (of β-hydride elimination from alkyls of B, Al and Ga, and of the decay of SiH4, Si2H6 and GeH4) missed its marks, as only 5 gave a saddle in PBE0. With ωB97M-V added for such saddles, 9 of the same cases give one, and ωB97M-V is off by a mean of 10 kJ/mol (6.3%), and most on Si2H6, whose saddle lies under its products. Its changes between like molecules are 83% off, and too few are clear for a verdict.", "notes": ["In enthalpy the saddle lies below the separate products, so parting those takes more than this barrier."], "from_the_separate_reactants_to_the_saddle_without_tunnelling": {"enthalpy_at_298_K_kJ_per_mol": {"ωB97M-V": 186.9, "PBE0-D3(BJ)": 172.4, "r²SCAN-D4": 154.7, "ωB97M(2)": 199.3}, "agreement": "The 4 values agree on its sign. They span 45 kJ/mol, or 24% of ωB97M-V's.", "its_parts_kJ_per_mol": {"ωB97M-V electronic energy": 192.5, "spin–orbit shift": -0.1, "PBE0-D3(BJ) zero-point energy": 0.0, "heating to 298 K": -5.5}, "PBE0-D3(BJ)_entropy_at_298_K_J_per_mol_K": -167, "ωB97M-V_Gibbs_energy_at_1_bar_kJ_per_mol": {"298 K": 237, "500 K": 271, "700 K": 306}, "D3(BJ)_dispersion's_part_of_PBE0's_value_kJ_per_mol": -12.0}, "saddle_in_PBE0-D3(BJ)": {"imaginary_wavenumber_cm⁻¹": 416, "breaking": [{"bond": "N–H", "length_Å": 1.52, "order": 0.28}, {"bond": "Rh–C", "length_Å": 3.33, "order": 0.02}], "forming": [{"bond": "C–H", "length_Å": 1.217, "order": 0.56}, {"bond": "Rh–N", "length_Å": 2.034, "order": 0.55}], "moving_hydrogen's_intrinsic_charge_e": 0.24, "centre's_intrinsic_charge_e": 0.6, "atoms_Å": "Rh 0.000 0.000 0.000; C 3.187 -2.501 2.416; C 2.380 -1.961 1.259; C 2.153 -2.750 0.041; C 1.876 -4.210 0.073; C 2.080 -1.912 -1.030; C 1.816 -2.293 -2.449; C 2.371 -0.544 -0.580; C 2.991 0.485 -1.475; C 2.587 -0.591 0.792; C 3.114 0.497 1.657; H 4.250 -2.592 2.171; H 3.105 -1.854 3.292; H 2.829 -3.488 2.712; H 2.686 -4.762 0.559; H 1.741 -4.622 -0.926; H 0.964 -4.422 0.642; H 2.039 -3.346 -2.622; H 0.775 -2.131 -2.743; H 2.438 -1.714 -3.137; H 2.431 0.682 -2.389; H 3.140 1.434 -0.961; H 3.980 0.129 -1.783; H 2.613 0.513 2.628; H 4.182 0.355 1.860; H 2.989 1.480 1.204; C -0.963 2.742 -1.021; C -1.549 2.534 0.373; C -1.616 1.080 0.746; C -2.080 0.042 -0.089; C -2.645 0.260 -1.476; C -1.565 0.104 -2.547; C -0.205 0.528 -2.064; C 0.068 1.686 -1.345; H -0.497 3.728 -1.080; H -1.748 2.737 -1.777; H -2.539 3.000 0.459; H -0.914 3.033 1.109; H -1.680 0.905 1.816; H -2.446 -0.851 0.412; H -3.115 1.243 -1.536; H -3.442 -0.463 -1.658; H -1.497 -0.950 -2.830; H -1.837 0.646 -3.461; H 0.614 0.063 -2.599; H 1.094 2.032 -1.336; N -0.120 -1.147 1.676; H 1.219 -1.862 1.612; H -1.043 -1.543 1.835; H 0.075 -0.592 2.506"}}, "rates": {"method": "Transition-state theory for this one path, with no tunnelling or recrossing, for a free precursor molecule in 100 Pa of the co-reactant. It's capped where the step or its reverse would outrun the collisions of hard spheres 5 Å across. Where the two bind by over about 90 kJ/mol, most of the precursor can be held as their complex, and reacts more slowly than this. It's the forward rate alone, in the high-pressure limit, so a small molecule at a reactor's pressure can be far slower, and a surface far faster. The rates aren't checked against measurements, and an error of 10 kJ/mol changes one 8-fold at 300 °C. The methods share their entropies, whose error can be tenfold too, and isn't in the spread.", "200 °C": {"log10_of_the_rate_per_s": {"ωB97M-V": -19.4, "PBE0-D3(BJ)": -17.8, "r²SCAN-D4": -15.9, "ωB97M(2)": -20.8}, "spread_across_methods_in_powers_of_ten": 4.9, "in_ωB97M-V": {"set_by": "the saddle", "ΔH_kJ_per_mol": 187, "log10_of_the_prefactor_of_exp(−ΔH/RT)_per_s": 1.2}}, "300 °C": {"log10_of_the_rate_per_s": {"ωB97M-V": -15.8, "PBE0-D3(BJ)": -14.5, "r²SCAN-D4": -12.9, "ωB97M(2)": -16.9}, "spread_across_methods_in_powers_of_ten": 4.1, "in_ωB97M-V": {"set_by": "the saddle", "ΔH_kJ_per_mol": 187, "log10_of_the_prefactor_of_exp(−ΔH/RT)_per_s": 1.3}}, "400 °C": {"log10_of_the_rate_per_s": {"ωB97M-V": -13.2, "PBE0-D3(BJ)": -12.1, "r²SCAN-D4": -10.7, "ωB97M(2)": -14.2}, "spread_across_methods_in_powers_of_ten": 3.5, "in_ωB97M-V": {"set_by": "the saddle", "ΔH_kJ_per_mol": 188, "log10_of_the_prefactor_of_exp(−ΔH/RT)_per_s": 1.4}}}, "species": [{"species": "Rh(C5Me5)(cod)", "name": "(1,5-cyclooctadiene)(pentamethylcyclopentadienyl)rhodium", "formula": "C18H27Rh", "spin": "singlet", "spins_tried": ["singlet", "triplet"], "starts_relaxed": {"by the learned potential": 54, "by DFT, until clearly higher": 3}, "in_PBE0-D3(BJ)": {"bonds_to_the_centre": [{"ligand": "C5Me5", "count": 1, "binds": "by 5 of its 5 possible donor atoms", "distances_Å": {"Rh–C": [2.198, 2.215, 2.241, 2.264, 2.269]}, "sum_of_those_bonds'_orders": 1.05, "ligand's_intrinsic_charge_e": -0.31}, {"ligand": "cod", "count": 1, "binds": "by 4 of its 4 possible donor atoms", "distances_Å": {"Rh–C": [2.095, 2.097, 2.105, 2.109]}, "sum_of_those_bonds'_orders": 1.99, "ligand's_intrinsic_charge_e": -0.41}], "angles_degrees": {"C5Me5–Rh–cod": [179]}, "centre's_charge_e": {"intrinsic": 0.72, "Bader": 0.48}, "dipole_moment_D": 1.31, "highest_filled_level_eV": -5.0, "orbital_gap_eV": 4.69, "zero_point_energy_kJ_per_mol": 1064.4, "entropy_at_298_K_J_per_mol_K": 607, "strongest_harmonic_infrared_bands_[cm⁻¹,km/mol]": [[3000, 159], [3034, 142], [3040, 94], [3059, 118], [3137, 137]], "atoms_Å": "Rh 0.000 0.000 0.000; C 2.017 -0.626 2.628; C 1.730 -0.864 1.187; C 0.995 -1.932 0.635; C 0.355 -3.053 1.377; C 1.009 -1.782 -0.799; C 0.412 -2.746 -1.765; C 1.820 -0.656 -1.131; C 2.224 -0.227 -2.499; C 2.212 -0.052 0.098; C 3.109 1.128 0.249; H 2.996 -1.029 2.908; H 2.028 0.440 2.863; H 1.270 -1.096 3.266; H 1.016 -3.924 1.423; H -0.570 -3.375 0.896; H 0.112 -2.767 2.400; H -0.536 -3.143 -1.402; H 0.227 -2.277 -2.732; H 1.079 -3.597 -1.934; H 1.458 -0.470 -3.235; H 2.390 0.850 -2.546; H 3.151 -0.717 -2.815; H 2.852 1.718 1.130; H 4.152 0.815 0.359; H 3.052 1.786 -0.618; C -2.221 1.490 -1.491; C -1.153 2.529 -1.156; C -0.264 2.080 -0.023; C -0.732 1.564 1.210; C -2.207 1.454 1.552; C -2.756 0.070 1.212; C -2.018 -0.561 0.057; C -1.745 0.084 -1.174; H -2.480 1.554 -2.550; H -3.147 1.693 -0.948; H -1.605 3.507 -0.941; H -0.515 2.675 -2.032; H 0.709 2.566 -0.007; H -0.070 1.680 2.064; H -2.764 2.233 1.028; H -2.349 1.655 2.616; H -2.626 -0.585 2.077; H -3.837 0.107 1.018; H -2.086 -1.647 0.030; H -1.614 -0.563 -2.037"}}, {"species": "NH3", "name": "ammonia", "formula": "H3N", "smiles": "N", "spin": "singlet"}, {"species": "Rh(NH2)(cod)", "name": "amido(1,5-cyclooctadiene)rhodium", "formula": "C8H14NRh", "spin": "singlet", "spins_tried": ["singlet", "triplet"], "starts_relaxed": {"by the learned potential": 54, "by DFT, until clearly higher": 4}, "in_PBE0-D3(BJ)": {"bonds_to_the_centre": [{"ligand": "NH2", "count": 1, "distances_Å": {"Rh–N": 1.947}, "bond_order": 0.73, "relaxed_force_constant_N_per_m": 271, "ligand's_intrinsic_charge_e": -0.43}, {"ligand": "cod", "count": 1, "binds": "by 4 of its 4 possible donor atoms", "distances_Å": {"Rh–C": [2.034, 2.059, 2.123, 2.145]}, "sum_of_those_bonds'_orders": 2.16, "ligand's_intrinsic_charge_e": -0.2}], "angles_degrees": {"N–Rh–cod": [144]}, "centre's_charge_e": {"intrinsic": 0.63, "Bader": 0.56}, "dipole_moment_D": 1.82, "highest_filled_level_eV": -5.66, "orbital_gap_eV": 4.35, "zero_point_energy_kJ_per_mol": 546.1, "entropy_at_298_K_J_per_mol_K": 413, "strongest_harmonic_infrared_bands_[cm⁻¹,km/mol]": [[578, 49], [594, 61], [3017, 90], [3065, 73], [3102, 61]], "atoms_Å": "Rh 0.000 0.000 0.000; N -0.727 -1.490 1.021; H -0.201 -2.337 1.211; H -1.138 -1.213 1.909; C 2.021 -0.862 -1.938; C 1.608 0.500 -2.515; C 0.404 1.082 -1.808; C 0.511 1.935 -0.710; C 1.799 2.412 -0.088; C 2.751 1.256 0.222; C 1.993 -0.023 0.518; C 1.705 -1.003 -0.473; H 3.087 -1.049 -2.119; H 1.480 -1.653 -2.463; H 1.387 0.387 -3.578; H 2.439 1.206 -2.455; H -0.520 1.109 -2.379; H -0.358 2.559 -0.495; H 1.543 2.920 0.845; H 2.289 3.163 -0.719; H 3.438 1.085 -0.610; H 3.376 1.515 1.079; H 2.080 -0.389 1.538; H 1.625 -2.033 -0.133"}}, {"species": "C5Me5H", "name": "pentamethylcyclopentadiene", "formula": "C10H16", "smiles": "CC1=C(C)C(C)C(C)=C1C", "spin": "singlet"}], "run_times": ["search over shapes, conformers and spins, with the learned potential OrbMol-v2, 4 runs (4 to 46 atoms): 11 to 1,005 s each on 4 vCPUs (AMD EPYC).", "PBE0-D3(BJ) relaxations and vibrations, in the DFT code (46 atoms): 597 s on 32 vCPUs (AMD EPYC).", "single points in four functionals, with PBE0's charges and bond orders, in the DFT code, 2 runs (46 to 50 atoms): 469 to 626 s each on 32 vCPUs (AMD EPYC).", "PBE0-D3(BJ) relaxations and vibrations, in the DFT code (4 atoms): 7 s on 4 vCPUs (AMD EPYC).", "single points in four functionals, with PBE0's charges and bond orders, in the DFT code (4 atoms): 15 s on 4 vCPUs (AMD EPYC).", "PBE0-D3(BJ) relaxations and vibrations, in the DFT code, 2 runs (24 to 26 atoms): 76 to 799 s each on 8 vCPUs (AMD EPYC).", "single points in four functionals, with PBE0's charges and bond orders, in the DFT code, 2 runs (24 to 26 atoms): 93 to 567 s each on 8 vCPUs (AMD EPYC).", "PBE0 single points without and with spin–orbit coupling, in the DFT code, 2 runs (46 to 50 atoms): 80 to 88 s each on 16 vCPUs (AMD EPYC).", "PBE0 single points without and with spin–orbit coupling, in the DFT code (4 atoms): 3 s on 4 vCPUs (AMD EPYC).", "PBE0 single points without and with spin–orbit coupling, in the DFT code, 2 runs (24 to 26 atoms): 14 to 44 s each on 8 vCPUs (AMD EPYC).", "search for the saddle point, with the learned potential OrbMol-v2 (50 atoms): 3,176 s on 4 vCPUs (AMD EPYC).", "PBE0-D3(BJ) saddle search and vibrations, in the DFT code (50 atoms): 1,493 s on 32 vCPUs (AMD EPYC)."]}